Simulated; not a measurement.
{"formula": "CuGaTeS", "space_group": "Cc", "property": "point defect", "of": {"defect": "V on Cu's site"}, "method": {"name": "r²SCAN supercell at one k-point, searched from several starting structures in PBEsol, corrected for its size, and set against HSE06's band edges", "program": "VASP 6.6.1, with our DFT code for the band edges and the permittivity, and pydefect 0.10.1 for the correction", "known_error": "Twenty-nine levels of Ti to Cu, nearly all in tetrahedral semiconductors, were 0.2 eV from measured ones on average, but both in gaps of over 3.5 eV were 0.8 too high; formation energies were 0.5 eV off for Schottky and Frenkel pairs, nearly all in halides, and a like calculation of neutral oxygen vacancies was 0.8 eV off."}, "notes": ["Charges from +4 to −4 were calculated, in a supercell of 48 atoms whose images lie 10.6 Å apart. There, at one mean-value k-point, away from Γ, VASP relaxed 56 defect structures with PBEsol, and then, with r²SCAN, the best at each charge that the defect held. A relaxation stops, often at its first step in the second functional, once it is predicted to gain under 4 meV more in the first or 8 meV in the second, and that gain is counted. One that runs out of steps may have up to 50 meV left. The size correction (after Kumagai and Oba) uses a static permittivity of 11.8 to 12.9 by axis.", "The remaining notes are on the crystal's structure and ground state.", "r²SCAN puts Cu's and Ag's filled d levels too high, so such a compound's gap is typically 0.6 to 1.1 eV too narrow, and can close."], "caution": "Some of these results are doubtful; see the notes after them.", "structure": {"cell": {"a": 8.021, "b": 8.025, "c": 6.854, "beta": 124.91}, "sites": [["Cu", "4a", 0, 0.1517, 0], ["Ga", "4a", 0.0433, 0.3916, 0.4996], ["Te", "4a", 0.1456, 0.1189, 0.7502], ["S", "4a", 0.1524, 0.3752, 0.2495]], "relaxed_in": "r²SCAN", "starting_structure": "a calculated one from the Open Quantum Materials Database"}, "values": {"host_band_gap_eV": 1.62, "stable_charges": [2, 1, 0], "transition_levels": [{"charges": "+2/+1", "above_valence_band_eV": 0.21, "below_conduction_band_eV": 1.41}, {"charges": "+1/0", "above_valence_band_eV": 1.37, "below_conduction_band_eV": 0.26}], "formation_energy_with_fermi_level_at_valence_band_top_eV": {"+2": 0.61, "+1": 0.83, "0": 2.2, "-1": 3.96, "-2": 5.74, "-3": 7.74}, "formation_energy_with_fermi_level_in_mid_gap_eV": 1.64, "growth_for_these_energies": {"favours_the_defect": "most", "chemical_potentials_from_elements_at_0_K_eV": {"V": -1.42, "Cu": -0.01}, "in_equilibrium_with": ["the phases into which the crystal would decompose, in its place", "solid CuGaS₂ from the Materials Project", "solid CuGaTe₂ from the Materials Project", "solid Cu₅Ga (structure by analogy)", "solid GaTe from the Materials Project", "solid V₅S₆ (structure by analogy)"]}, "unpaired_electrons": {"+2": 2, "+1": 3, "0": 4}, "capture_of_a_carrier": {"charge_before": 0, "captures": "hole", "zero_phonon_line_eV": 1.37, "relaxation_energy_eV": 0.12, "mean_phonon_energy_meV": null, "huang_rhys_factor": null, "classical_barrier_to_nonradiative_capture_eV": null, "emission_peak_if_radiative_eV": 1.25, "emission_width_at_300_K_eV": 0.18}}, "ground_state": {"method": "r²SCAN", "program": "our DFT code", "energy_above_hull_meV_per_atom": 40, "magnetic_order": "none"}, "notes_on_the_results": {"notes": ["Aligned by the mean electrostatic potential, HSE06's valence-band top lies 0.53 eV below r²SCAN's, and its conduction-band bottom 0.17 eV above r²SCAN's, whose gap is 0.92 eV with the supercell's settings. These values leave out spin–orbit coupling, which narrows the ground state's gap by 0.03 eV. Unless it is said below, a deep level stays put while those edges move, so its depth changes by that edge's shift.", "No negative state was found to be stable in the gap (though the crossing (0/−1) lies only 0.14 eV inside the conduction band).", "At a charge of +2, with two unpaired electrons and 81% of the atoms' spin on one V, it has 2 S at 2.36 Å and 2 Te at 2.68 Å, where Cu had 2 S at 2.29 Å and 2 Te at 2.59 Å. At a charge of +1, with three unpaired electrons and 91% of the atoms' spin on one V, it has 2 S at 2.41 Å and 2 Te at 2.76 Å, where Cu had 2 S at 2.29 Å and 2 Te at 2.59 Å. At a charge of 0, with four unpaired electrons and 84% of the atoms' spin on one V, it has 2 S at 2.39 Å and 2 Te at 2.74 Å, where Cu had 2 S at 2.29 Å and 2 Te at 2.59 Å.", "These energies put the crystal 40 meV per atom above its competing phases of other formulas, so it is taken as level with them, which narrows the chemical potentials' range or fixes them.", "At a charge of 0 the defect can capture a hole from the valence-band top, which frees 1.37 eV. The atoms then move, by 1.8 amu^½ Å in mass-weighted distance, and give 0.12 eV to phonons, so the emission peaks at 1.25 eV. Of that relaxation, 0.05 eV is the correction for the cell's size, mostly for the ions' polarisation beyond it. The motion and its forces are only those within the cell. They relax too little within the cell for the phonons' energy to be told from noise, but by a classical estimate the band is 0.18 eV wide at half its height at 300 K. As it came, that energy is 24 meV, for a Huang–Rhys factor of 4.9, which is only for information. The two states' parabolas cross 3.4 eV up, which is the classical barrier to capture without light. Any error in HSE06's gap passes into these energies. This isn't the light of a transition within V's own d or f shells, which wasn't calculated. With so little relaxation the barrier can't be told from noise either. In our tests in GaN, this method's emission peaks were 0.15 to 0.9 eV too low.", "Where V has a partly filled d or f shell, its levels are less sure, since r²SCAN misplaces such a shell. That near the valence-band top, and at so high a charge, (+2/+1) may not lie in the gap at all, given the error of the correction for the cell's size.", "These numbers aren't settled, and are only for information. With the Fermi level at the valence-band top, the formation energy came out at 3.43 eV at a charge of +4.", "With the Fermi level at the valence-band top, the formation energy is 10.42 eV at a charge of −4. By these runs that charge is never stable, and in a larger cell the defect may not keep it.", "At a charge of −2, where it isn't stable, the last carriers may be the band's own, which only so small a cell holds near the defect. The level (+2/+1) lies inside r²SCAN's own valence band, and would leave the gap if it moved with that edge to HSE06's. Only the nearest neighbours are listed, so longer bonds may be left out."]}, "run_times": {"this_property": ["Our DFT code, r²SCAN single point (8 atoms, 60 k-points): 13 s on 4 vCPUs (AMD EPYC).", "Our DFT code, HSE06 single point with band energies (8 atoms, 80 k-points, bands at 4 k-points): 2.7 min on 16 vCPUs (AMD EPYC).", "Our DFT code, r²SCAN single point with band energies (8 atoms, 5×5×5 k-mesh, bands at 4 k-points): 18 s on 4 vCPUs (AMD EPYC).", "Our DFT code, r²SCAN DFPT Γ-point phonons, permittivity and Born charges with their ground state (8 atoms, 128 k-points, further k-points of its own for the field's response): 3.0 min on 16 vCPUs (AMD EPYC).", "pydefect, finite-size charge corrections, 65 runs: 2 to 3 s each on 4 vCPUs, summing to 2.4 min.", "Its runs, timed or not, include those on the perfect crystal, and any on an element, but not those behind its hull of competing phases."]}}